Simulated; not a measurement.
{"material": "amorphous SiO₂/largely crystalline HfO₂ with an oxide layer of 50% Ba and 50% Nb", "family": "dipole layers between amorphous silica and largely crystalline hafnia", "design": {"dopant": "Ba", "codopant": "Nb", "share": 50}, "added_cations_1e14_per_cm2": {"Ba": 3.63, "Nb": 3.63}, "method": "Learned potentials made this structure. NEP89 quenched the two films, and PET-MAD relaxed them, and then, with every mass set to 25 u, melted the middle of the stack at 5000 K, held it at 3200 K for 4.5 ps, cooled it to 1400 K in 9 ps and then to 100 K, and relaxed it. r²SCAN at 500 eV (PAW, Γ point, dipole correction) then relaxed it for up to 12 steps, towards 0.12 eV/Å. Atoms tagged 0 stayed where the potentials put them, and those tagged 2 moved as one body. The undoped stacks' and crystalline oxides' values were calculated beforehand in the DFT code, with the same PAW files. A threshold shift is the vacuum step of a blank, which is the same stack with a layer of HfO₂, less this stack's.", "check_against_measurements": "This method missed its check: for six elements, differences between mean shifts were 0.32 V off, where 0.25 was allowed and predicting no change gives 0.44. That supports a large change's direction, and not its size. The other quantities are unchecked. No measured shift was compared for Ba. No measured shift was compared for Nb.", "limits": "There is no silicon channel, gate metal or fixed charge, and the layer was put at the interface by hand. The potentials have no explicit long-range electrostatics. PET-MAD's energies favour large dipoles more than r²SCAN's do, so it probably exaggerates differences between layers. The slab's free faces can set its gap. The melt's height is fixed by an assumed volume for each oxide, which the added thickness mostly repeats.", "note": "This is one small glass. Its step scatters from glass to glass by 0.6 to 1.2 V, depending on the layer, so only the mean of many is a prediction. A state's shares are as the DFT code divides it among the atoms, and another division would give other shares.", "zero_of_the_shifts": "The blank only adds HfO₂ to HfO₂, which should shift nothing, yet its vacuum step lies 0.26 ± 0.05 V from that of the stack with no layer, for an unknown cause. So the zero of these shifts is unsure by about that much, and those from the blank were mostly more negative than the measured ones.", "threshold_shift_of_all_cells_V": {"mean": -0.804, "standard_error": 0.074, "cells": 128, "mean_from_the_stack_with_no_layer": -0.539}, "r2SCAN": {"vacuum_step_hafnia_less_silica_eV": -1.255, "slab_gap_eV": 3.09, "highest_filled_state_shares": {"Si": 0.04, "O": 0.92, "Hf": 0.0, "Nb": 0.0, "Ba": 0.04}, "lowest_empty_state_shares": {"Si": 0.0, "O": 0.33, "Hf": 0.07, "Nb": 0.6, "Ba": 0.0}, "threshold_shift_V": -0.677, "largest_force_left_eV_per_angstrom": 0.107, "dopants": {"Ba": {"effective_coordination_number": 4.82, "oxygen_bond_angstrom": 2.686, "share_of_its_oxygens_on_Si": 0.4, "share_of_its_oxygens_on_Hf": 0.55}, "Nb": {"effective_coordination_number": 4.93, "oxygen_bond_angstrom": 1.93, "share_of_its_oxygens_on_Si": 0.26, "share_of_its_oxygens_on_Hf": 0.58}}, "Si_O_Si_bridges": 45, "oxygens_on_one_Si": 7, "O_O_bonds": 0}, "structure_from_the_learned_potentials": {"cell_angstrom": [10.5, 10.5, 30.0], "elements": "Si O O O O Si Si O O O Si O Si O O Si Si O Si Si O O O O O O O Si O O Si O O O O O O O Si O Si Si O O Si O Si O O O O Si O O O O Si O O O Si O O Si O O Si O O Si Si Si O Hf Hf O O O O O O O O Hf O Hf O O O O O Hf O Hf O Hf O O O O O Hf Hf O O Hf Hf O O O O O Hf Hf O O O O Hf Hf O O O O Hf Hf O O O O Hf Hf O O Hf Hf O Hf Hf O O O Hf O Nb O Ba O O O Nb O Ba O O Ba O O O Nb O Ba O O Nb O", "tags": "0000010110110111001010101011001011000011011001010110110111100001101001002212221211111122212121211221211122121112221111221221121112222221122122111111111111111111111111", "positions_angstrom": [[2.89, 8.423, 5.914], [7.888, 6.806, 6.263], [8.286, 2.009, 7.241], [9.665, 8.575, 5.766], [4.387, 8.602, 5.339], [9.472, 3.521, 11.855], [6.776, 9.222, 8.796], [4.247, 4.356, 9.685], [0.044, 4.015, 12.923], [8.072, 8.752, 7.932], [1.414, 9.82, 12.184], [8.484, 6.983, 10.794], [1.938, 3.24, 6.982], [9.212, 10.293, 10.697], [0.597, 10.332, 13.455], [8.389, 5.588, 9.957], [1.843, 8.073, 8.456], [3.144, 2.26, 6.502], [7.05, 7.626, 11.24], [1.388, 6.0, 6.456], [7.235, 1.068, 12.213], [4.971, 0.527, 5.749], [1.16, 8.223, 12.02], [1.742, 9.541, 5.557], [6.803, 5.272, 10.243], [8.966, 5.626, 8.451], [6.296, 8.047, 9.835], [6.726, 2.593, 12.46], [0.643, 9.047, 7.914], [0.4, 2.81, 6.677], [10.327, 0.891, 10.302], [2.182, 4.626, 6.219], [3.753, 7.237, 11.842], [9.386, 4.526, 10.615], [7.006, 9.18, 5.504], [5.868, 2.868, 6.194], [1.496, 6.551, 7.988], [10.315, 5.756, 6.159], [2.194, 7.06, 11.327], [6.85, 10.495, 9.815], [8.16, 8.385, 6.338], [7.703, 10.4, 11.232], [8.052, 3.497, 12.611], [10.125, 0.452, 6.287], [8.85, 5.644, 6.827], [2.184, 3.565, 11.281], [0.329, 9.528, 6.377], [2.326, 8.226, 9.96], [4.987, 1.571, 8.253], [9.938, 2.13, 11.231], [1.678, 5.97, 12.577], [9.874, 1.693, 7.258], [1.23, 0.217, 10.774], [4.692, 7.256, 14.373], [2.157, 7.042, 5.479], [6.24, 6.791, 12.331], [4.74, 6.55, 12.922], [2.137, 5.816, 10.19], [7.391, 9.025, 12.004], [5.635, 9.435, 7.669], [4.702, 1.822, 6.66], [6.578, 3.609, 8.555], [3.113, 8.473, 7.532], [1.601, 4.372, 12.62], [10.367, 2.955, 19.382], [1.97, 3.516, 8.566], [2.62, 4.326, 9.871], [10.328, 1.296, 8.743], [8.047, 4.34, 6.363], [5.81, 4.017, 9.88], [7.188, 3.207, 7.085], [5.518, 9.542, 6.056], [3.477, 2.115, 22.833], [10.476, 0.645, 24.226], [2.497, 4.66, 17.457], [6.972, 2.114, 22.838], [5.221, 4.602, 24.603], [5.227, 7.043, 24.654], [6.828, 6.246, 18.891], [5.228, 9.852, 24.599], [5.203, 9.07, 20.822], [8.781, 6.824, 16.959], [8.774, 8.69, 20.958], [3.266, 9.973, 20.512], [5.102, 7.424, 17.207], [10.491, 4.611, 20.481], [10.473, 4.642, 22.646], [10.471, 7.366, 22.841], [10.482, 9.894, 22.642], [6.692, 1.034, 19.375], [1.729, 9.849, 24.597], [5.236, 7.525, 19.197], [3.474, 4.643, 22.648], [3.658, 4.725, 20.578], [10.474, 2.117, 22.84], [6.933, 4.845, 20.441], [1.995, 8.693, 14.976], [3.474, 7.364, 22.843], [8.722, 4.602, 24.602], [8.955, 5.889, 20.16], [6.979, 7.362, 22.835], [3.646, 7.848, 15.911], [8.624, 7.374, 18.789], [1.841, 3.473, 20.964], [1.728, 1.79, 24.65], [3.477, 0.644, 24.224], [1.843, 2.141, 19.3], [8.72, 7.046, 24.661], [0.113, 8.165, 19.072], [1.592, 0.669, 20.844], [8.568, 3.511, 21.007], [3.48, 9.888, 22.643], [6.975, 5.896, 24.23], [8.723, 3.232, 23.128], [5.284, 3.593, 21.022], [3.838, 9.934, 15.928], [3.434, 3.528, 18.944], [2.37, 6.351, 16.346], [6.973, 0.647, 24.229], [8.724, 8.482, 23.126], [3.482, 0.845, 19.144], [1.722, 4.598, 24.602], [8.728, 9.855, 24.594], [5.2, 6.14, 20.738], [8.375, 2.263, 19.243], [1.724, 8.48, 23.126], [1.219, 1.022, 15.628], [3.242, 8.486, 19.072], [8.817, 1.824, 17.279], [5.222, 1.795, 24.656], [5.224, 3.234, 23.128], [5.227, 8.48, 23.127], [1.718, 7.041, 24.656], [6.975, 9.892, 22.645], [10.47, 5.894, 24.231], [7.164, 9.999, 20.504], [1.558, 2.928, 17.396], [1.725, 3.232, 23.126], [3.472, 5.894, 24.233], [8.936, 0.661, 20.455], [8.722, 1.795, 24.655], [6.976, 4.64, 22.647], [0.007, 9.893, 20.458], [7.065, 3.698, 18.781], [2.467, 0.024, 14.628], [4.574, 4.958, 13.176], [5.089, 1.401, 17.359], [3.415, 6.043, 18.912], [1.695, 8.633, 20.999], [0.554, 0.392, 18.585], [1.771, 7.151, 19.479], [2.947, 10.212, 12.678], [6.75, 5.425, 16.49], [3.695, 1.634, 14.592], [5.868, 2.941, 11.113], [10.31, 7.67, 14.78], [1.74, 6.061, 20.968], [4.243, 4.016, 16.139], [2.32, 3.799, 13.942], [10.316, 0.742, 16.885], [7.032, 8.73, 18.947], [3.956, 0.267, 9.962], [9.628, 9.703, 16.369], [5.916, 2.774, 13.828], [4.119, 3.435, 14.38], [0.918, 5.503, 18.678]]}, "structure_after_r2SCAN": {"cell_angstrom": [10.5, 10.5, 30.0], "elements": "Si O O O O Si Si O O O Si O Si O O Si Si O Si Si O O O O O O O Si O O Si O O O O O O O Si O Si Si O O Si O Si O O O O Si O O O O Si O O O Si O O Si O O Si O O Si Si Si O Hf Hf O O O O O O O O Hf O Hf O O O O O Hf O Hf O Hf O O O O O Hf Hf O O Hf Hf O O O O O Hf Hf O O O O Hf Hf O O O O Hf Hf O O O O Hf Hf O O Hf Hf O Hf Hf O O O Hf O Nb O Ba O O O Nb O Ba O O Ba O O O Nb O Ba O O Nb O", "tags": "0000010110110111001010101011001011000011011001010110110111100001101001002212221211111122212121211221211122121112221111221221121112222221122122111111111111111111111111", "positions_angstrom": [[2.89, 8.423, 5.914], [7.888, 6.806, 6.263], [8.286, 2.009, 7.241], [9.665, 8.575, 5.766], [4.387, 8.602, 5.339], [9.629, 3.569, 11.797], [6.776, 9.222, 8.796], [4.289, 4.325, 9.696], [0.15, 4.002, 12.945], [8.072, 8.752, 7.932], [1.542, 9.773, 12.079], [8.495, 7.04, 10.747], [1.938, 3.24, 6.982], [9.257, 10.317, 10.743], [0.888, 10.365, 13.402], [8.456, 5.61, 9.974], [1.843, 8.073, 8.456], [3.144, 2.26, 6.502], [7.059, 7.649, 11.221], [1.388, 6.0, 6.456], [7.342, 1.082, 12.245], [4.971, 0.527, 5.749], [1.193, 8.183, 11.973], [1.742, 9.541, 5.557], [6.894, 5.214, 10.284], [8.966, 5.626, 8.451], [6.268, 8.056, 9.83], [6.875, 2.623, 12.427], [0.643, 9.047, 7.914], [0.4, 2.81, 6.677], [10.375, 0.886, 10.294], [2.182, 4.626, 6.219], [3.825, 7.218, 11.802], [9.571, 4.653, 10.623], [7.006, 9.18, 5.504], [5.868, 2.868, 6.194], [1.496, 6.551, 7.988], [10.315, 5.756, 6.159], [2.257, 7.036, 11.302], [6.906, 10.504, 9.798], [8.16, 8.385, 6.338], [7.735, 10.415, 11.229], [8.184, 3.547, 12.476], [10.125, 0.452, 6.287], [8.85, 5.644, 6.827], [2.248, 3.55, 11.305], [0.329, 9.528, 6.377], [2.375, 8.201, 9.941], [4.987, 1.571, 8.253], [10.08, 2.176, 11.182], [1.774, 5.96, 12.585], [9.874, 1.693, 7.258], [1.275, 0.172, 10.688], [4.75, 6.866, 14.364], [2.157, 7.042, 5.479], [6.306, 6.765, 12.313], [4.793, 6.423, 12.821], [2.175, 5.791, 10.182], [7.363, 9.05, 11.984], [5.635, 9.435, 7.669], [4.702, 1.822, 6.66], [6.578, 3.609, 8.555], [3.113, 8.473, 7.532], [1.709, 4.36, 12.653], [10.75, 2.731, 19.167], [1.97, 3.516, 8.566], [2.662, 4.299, 9.877], [10.328, 1.296, 8.743], [8.047, 4.34, 6.363], [5.855, 3.996, 9.904], [7.188, 3.207, 7.085], [5.518, 9.542, 6.056], [3.873, 1.916, 22.553], [10.872, 0.446, 23.946], [2.803, 4.516, 17.229], [7.368, 1.916, 22.558], [5.618, 4.403, 24.323], [5.624, 6.845, 24.374], [7.214, 6.039, 18.647], [5.624, 9.653, 24.319], [5.589, 8.865, 20.539], [9.17, 6.588, 16.755], [9.174, 8.478, 20.674], [3.661, 9.784, 20.218], [5.542, 7.259, 16.96], [10.881, 4.416, 20.217], [10.87, 4.444, 22.366], [10.867, 7.167, 22.561], [10.878, 9.695, 22.362], [7.076, 0.834, 19.122], [2.125, 9.65, 24.317], [5.64, 7.32, 18.95], [3.87, 4.445, 22.367], [4.043, 4.537, 20.31], [10.87, 1.919, 22.56], [7.311, 4.629, 20.174], [2.456, 8.556, 14.644], [3.871, 7.165, 22.563], [9.118, 4.404, 24.321], [9.328, 5.679, 19.938], [7.375, 7.163, 22.554], [3.952, 7.826, 15.889], [9.007, 7.16, 18.576], [2.242, 3.283, 20.694], [2.125, 1.592, 24.369], [3.873, 0.446, 23.944], [2.214, 1.954, 19.04], [9.117, 6.848, 24.381], [0.498, 7.969, 18.78], [1.985, 0.469, 20.574], [8.932, 3.299, 20.73], [3.877, 9.69, 22.362], [7.371, 5.697, 23.95], [9.119, 3.034, 22.848], [5.66, 3.375, 20.732], [4.249, 9.891, 15.702], [3.779, 3.357, 18.646], [2.531, 6.533, 16.544], [7.37, 0.448, 23.948], [9.12, 8.283, 22.846], [3.867, 0.671, 18.869], [2.118, 4.4, 24.322], [9.125, 9.656, 24.314], [5.594, 5.94, 20.499], [8.761, 2.061, 18.987], [2.12, 8.281, 22.845], [1.727, 0.841, 15.54], [3.636, 8.324, 18.726], [9.209, 1.654, 17.03], [5.618, 1.597, 24.376], [5.62, 3.036, 22.848], [5.624, 8.282, 22.847], [2.114, 6.842, 24.375], [7.371, 9.693, 22.365], [10.866, 5.696, 23.951], [7.56, 9.795, 20.232], [1.868, 2.799, 17.157], [2.122, 3.034, 22.846], [3.868, 5.695, 23.953], [9.327, 0.442, 20.173], [9.119, 1.596, 24.375], [7.372, 4.441, 22.366], [0.4, 9.695, 20.18], [7.434, 3.486, 18.497], [2.861, -0.103, 14.399], [4.591, 4.805, 12.788], [5.505, 1.456, 17.199], [3.845, 5.842, 18.67], [2.11, 8.43, 20.684], [0.934, 0.191, 18.327], [2.164, 6.974, 19.134], [3.137, 10.072, 12.398], [7.101, 5.257, 16.23], [3.954, 1.61, 14.095], [5.955, 2.896, 11.11], [10.763, 7.418, 14.752], [2.146, 5.896, 20.654], [4.482, 3.97, 15.94], [2.423, 3.871, 14.016], [10.7, 0.567, 16.636], [7.434, 8.524, 18.686], [3.981, 0.115, 9.862], [10.012, 9.526, 16.148], [6.188, 2.925, 13.843], [4.282, 3.418, 14.175], [1.254, 5.259, 18.467]]}, "run_times": ["melt and quench of 2 cells with the learned potential PET-MAD, 64 runs (166 atoms): 2,887 to 5,037 s each on 4 vCPUs (AMD EPYC, Intel Xeon).", "r²SCAN relaxation, 128 runs (166 atoms): 111 to 1,310 s each on 16 vCPUs (AMD EPYC, Intel Xeon).", "HSE06 single point, 4 runs (166 atoms): 377 to 458 s each on 16 vCPUs (AMD EPYC)."]}